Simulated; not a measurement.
{"formula": "Ba4FeTaO8", "space_group": "Cmmm", "property": "relaxed structure and formation energy", "method": {"name": "r²SCAN+U (U = 2.5 eV on Fe)", "program": "dft", "known_error": "On oxides and halides with a U in our tests, it missed measured formation enthalpies by 0.03 eV per atom and volumes by 1% on average. Its competing phases and elements may have used any of our builds. Put on one zero, their energies agreed within 0.13 meV per atom in nine of ten, but about one magnetic run in fifty ended in another state."}, "notes": ["A learned potential took the relaxation's first steps, and DFT finished it. No distortion of lower symmetry was looked for, except any that an order of spins or orbitals brings, so the crystal may be unstable against one.", "The values with spin–orbit coupling rest on a further run, with no atom moved and the spins started along c. All the others leave it out.", "The hull is built from a list of measured and predicted phases of these elements, in the same method. Most of those were relaxed by a learned potential and then loosely by DFT, which in a few left the potential's cell as it was.", "The energies of the metals with a U, and of O₂, F₂ and Cl₂, each have a shift that is fitted to measured formation enthalpies.", "A label such as Ba1 counts that element's sites, in the structure's order.", "The formation energy is relative to bcc Ba, Fe's fitted energy, bcc Ta and O₂'s fitted energy.", "Our list of phases has no other structure of this formula, so none was compared.", "Its gap is called direct or indirect in the zone of the magnetic cell, which is twice as large as the crystal's primitive cell and folds its bands.", "In our tests on oxides, the gap in r²SCAN with a U missed measured ones by 0.5 eV on average, and was about as often too wide as too narrow.", "r²SCAN+U can choose the wrong magnetic order, or give one to a crystal that really has none."], "structure": {"cell": {"a": 5.761, "b": 13.352, "c": 5.758}, "sites": [["Ba", "4i", 0, 0.3531, 0], ["Ba", "4j", 0, 0.1445, 0.5], ["Fe", "2a", 0, 0, 0], ["Ta", "2c", 0.5, 0, 0.5], ["O", "4i", 0, 0.1522, 0], ["O", "4j", 0, 0.3489, 0.5], ["O", "8o", 0.2556, 0, 0.2566]], "relaxed_in": "r²SCAN+U (U = 2.5 eV on Fe)", "before_relaxation": {"source": "a calculated one, made by putting other elements into a structure from the Materials Project or the Crystallography Open Database and relaxing it with the learned potential PET-OMat", "space_group": "Cmmm", "cell": {"a": 5.824, "b": 13.495, "c": 5.823}, "sites": [["Ba", "4i", 0, 0.3537, 0], ["Ba", "4j", 0, 0.1441, 0.5], ["Fe", "2a", 0, 0, 0], ["Ta", "2c", 0.5, 0, 0.5], ["O", "4i", 0, 0.1516, 0], ["O", "4j", 0, 0.3489, 0.5], ["O", "8o", 0.256, 0, 0.2566]]}}, "values": {"formation_energy_eV_per_atom": -2.99, "energy_above_hull_meV_per_atom": 0, "band_gap_eV": 2.21, "gap_is_direct": false, "least_direct_gap_eV": 2.25, "density_g_per_cm3": 6.85, "volume_Å3_per_atom": 15.82, "magnetic_order": "antiferromagnetic", "kind_of_order_is_decided_in_this_method": true, "net_moment_μB_per_formula_unit": 0.0, "formation_energy_with_spin_orbit_eV_per_atom": -2.989, "band_gap_with_spin_orbit_eV": 2.21, "dimensions_of_bonding": 3, "is_polar": false, "nearest_neighbours_Å": {"Ta–O": 1.99, "Fe–O": 2.03, "Ba–O": 2.68}, "neighbours": {"Ba1 and Ba2": "9 O at 2.68 to 2.88 Å", "Fe": "6 O (2 at 2.03 and 4 at 2.09 Å) [FeO₆ octahedron]", "Ta": "6 O (4 at 1.99 and 2 at 2.02 Å) [TaO₆ octahedron]", "O1": "1 Fe at 2.03 Å and 5 Ba (1 at 2.68 and 4 at 2.88 Å)", "O2": "1 Ta at 2.02 Å and 5 Ba (1 at 2.73 and 4 at 2.88 Å)", "O3": "1 Ta at 1.99 Å, 1 Fe at 2.09 Å (Ta–O–Fe 180°) and 4 Ba (2 at 2.80 and 2 at 2.83 Å)"}, "shortest_distances_of_other_pairs_Å": {"Ba–Fe": 3.47, "Ba–Ta": 3.47, "Ba–Ba": 3.86}, "lowest_mixture_of_other_formulas": [{"formula": "Ba2FeTaO6", "space_group": "Fm-3m", "share_of_atoms": 0.714, "formation_energy_eV_per_atom": -3.003, "structure_is_from": "the Materials Project"}, {"formula": "BaO", "space_group": "Fm-3m", "share_of_atoms": 0.286, "formation_energy_eV_per_atom": -2.833, "structure_is_from": "the Materials Project"}], "energy_above_that_mixture_meV_per_atom": -36}, "notes_on_the_results": {"notes": ["Through its 9 O, Ba1 shares faces with 5 Ba, 2 Fe and 2 Ta, edges with 4 Ba, and corners with 8 Ba and 1 Fe. Through its 9 O, Ba2 shares faces with 5 Ba, 2 Fe and 2 Ta, edges with 4 Ba, and corners with 8 Ba and 1 Ta. Through its 6 O, Fe shares faces with 8 Ba, and corners with 2 Ba and 4 Ta. Through its 6 O, Ta shares faces with 8 Ba, and corners with 2 Ba and 4 Fe.", "The relaxed crystal is itself among the listed phases, one built by analogy with a form of Sr₄FeTaO₈.", "Occupations of the d shells' natural orbitals, out of 1 for each spin, with U = 2.5 eV on Fe: Fe, majority 1.00 × 3, 0.99 × 2 and minority 0.29, 0.21, 0.11 × 2, 0.08."]}, "run_times": {"relaxation_and_ground_state": ["r²SCAN+U single point, 13 runs: from 7 s (14 atoms, 36 k-points, light settings) to 39 s (14 atoms, 240 k-points, spin-polarised) on 4 vCPUs, summing to 4.2 min.", "r²SCAN+U single point, 2 runs (spin-polarised): 17 s (14 atoms, 200 k-points) and 39 s (28 atoms, 120 k-points) on 16 vCPUs.", "r²SCAN+U relaxation (14 atoms, 48 k-points, spin-polarised, 5 steps): 33 s on 4 vCPUs (Intel Xeon Platinum 8488C).", "r²SCAN+U single point with band energies, 3 runs (28 atoms, spin-polarised): from 11 s (18 k-points, bands at 11 k-points) to 2.4 min (120 k-points, bands at 65 k-points) on 16 vCPUs, summing to 3.2 min.", "r²SCAN+U+SOC single point with band energies (28 atoms, 18 k-points, bands at 11 k-points): 13 min on 4 vCPUs (AMD EPYC 9R45).", "Together these used 2.3 vCPU-hours."]}}